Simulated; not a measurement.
{"formula": "YHSe", "space_group": "P-6m2", "property": "dielectric response", "method": {"name": "r²SCAN perturbation theory, at 0 K", "program": "dft", "known_error": "In our tests against measurements, in r²SCAN, electronic permittivities of main-group and closed-shell compounds were typically 4% too high (65 crystals), and static ones under 20 were 4% off (85, mostly measured at room temperature)."}, "notes": ["The indices and the reflectance, at normal incidence, hold well below the gap and above the vibrations, and the polarisability is by Clausius and Mossotti's relation. A single permittivity is a mean over directions, and the single index and the reflectance follow from the mean electronic permittivity. The principal indices are listed lowest first, and the birefringence is their spread.", "Tensors have x along a and y in the plane of a and b, and a Born tensor is that of the atom at its site's listed position, with a row for each direction of the field.", "The listed frequencies are harmonic, at Γ and transverse, with each degenerate set given once. Stability away from Γ wasn't calculated.", "The static permittivity is for a cell that keeps its shape, so it leaves out any part from a piezoelectric strain.", "The remaining notes are on the crystal's structure and ground state.", "The gap in r²SCAN is typically 20 to 30% too narrow, by our tests."], "caution": "Some of these results are doubtful; see the notes after them.", "structure": {"cell": {"a": 3.839, "c": 3.919}, "sites": [["Y", "1a", 0, 0, 0], ["H", "1c", "1/3", "2/3", 0], ["Se", "1f", "2/3", "1/3", 0.5]], "relaxed_in": "r²SCAN", "starting_structure": "a calculated one from the Materials Project"}, "values": {"static_permittivity": 13.8, "electronic_permittivity": 7.81, "ionic_permittivity": 5.99, "refractive_index": 2.8, "principal_refractive_indices": [2.792, 2.792, 2.801], "birefringence": 0.008, "reflectance_below_the_gap": 0.224, "electronic_polarisability_Å3_per_formula_unit": 8.29, "static_permittivity_tensor": [[13.2, 0, 0], [0, 13.2, 0], [0, 0, 15.0]], "electronic_permittivity_tensor": [[7.8, 0, 0], [0, 7.8, 0], [0, 0, 7.84]], "born_charges_e": [{"site": "Y", "mean": 3.35, "tensor": [[3.31, 0, 0], [0, 3.31, 0], [0, 0, 3.43]]}, {"site": "H", "mean": -1.18, "tensor": [[-1.44, 0, 0], [0, -1.44, 0], [0, 0, -0.67]]}, {"site": "Se", "mean": -2.17, "tensor": [[-1.87, 0, 0], [0, -1.87, 0], [0, 0, -2.75]]}], "infrared_active_frequencies_cm-1": [183, 193, 777, 1072], "permittivity_that_each_adds": [2.41, 2.15, 0.23, 1.2], "other_optical_frequencies_cm-1": [], "highest_polar_longitudinal_frequency_cm-1": 1190}, "ground_state": {"method": "r²SCAN", "program": "dft", "energy_above_hull_meV_per_atom": 0, "magnetic_order": "none"}, "notes_on_the_results": {"notes": ["The k-mesh may be coarse for the vibrations. It wasn't refined further, since a small error in their forces would change the static permittivity by under 4%.", "Of the 5.99 that the ions add to the mean permittivity, 2.41 comes from the vibration at 183 cm⁻¹ (kinetic energy 53% Se and 47% Y), 2.15 from that at 193 cm⁻¹ (53% Se and 47% Y) and 1.20 from that at 1072 cm⁻¹ (99% H). The polar vibrations' mean frequency, weighted by what each adds and taken over inverse squares, is 214 cm⁻¹.", "The lowest optical vibration's kinetic energy is 53% Se and 47% Y, and the highest one's 99% H.", "The remaining notes are on the crystal's structure and ground state.", "An estimate puts this formula's other structure higher. It rests on a stored DFT result in the DFT code's r²SCAN+rVV10, shifted by a fit to the scale of the DFT code's r²SCAN. Only the shift depends on a structure that a learned potential relaxed."]}, "run_times": {"this_property": ["r²SCAN DFPT Γ-point phonons, permittivity and Born charges with their ground state (3 atoms, 7×7×7 k-mesh, further k-points of its own for the field's response): 17 s on 4 vCPUs (AMD EPYC)."]}}